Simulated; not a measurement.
{"property": "how strain changes a hop's barrier", "host": "fcc Ir", "formula": "Ir", "defect": "Mn on a site of Ir paired with a vacancy of Ir", "symbol": "Mn_Ir–v_Ir", "method": "Plane-wave PAW DFT, in a supercell of 108 sites with 4×4×4 k-points, Methfessel–Paxton smearing of 0.2 eV and the defect's own symmetry, at 0 K and without vibrations, dispersion or spin–orbit coupling. The starts are the lowest form and the highest saddle of the lowest path for long-range travel that a search with elastic bands had found in r²SCAN, without strain and with an older build. That path keeps the vacancy within 3.9 Å of the guest. PBEsol relaxed the atoms to 0.005 eV/Å without strain, and to 0.01 at each strain of the series. The saddle, to twice those forces, came from a minimum-mode search on 2×2×2 k-points that tested its curvature and order once but not its ends, and was mostly followed by relaxations across that mode and our own Newton steps along it. r²SCAN and RPBE each moved the atoms again, without strain. Each method has its own lattice and elastic constants, and its cutoff's middle is 390 eV in PBEsol, 570 eV in r²SCAN and 390 eV in RPBE. Each relaxed cell was searched for lower electronic states of that symmetry. A strained one starts from the unstrained structure and magnetic order, so another form may come lower under strain. Dipoles come from the stress less the perfect supercell's, averaged over the defect's own symmetry.", "known_error": "This kind missed its check against measurements. The main methods missed five measured migration volumes, all small and four of them in metals, by 93% of their mean size on average, and one in its sign. PBEsol came within 15% on average of ten activation volumes of diffusion in Cu, Ag, Au and Al, but those are mostly the vacancy's formation. Five interstitials' anisotropies at rest in bcc metals came within 4% on average, though four were measured only as one range. No compound or saddle's anisotropy was checked. The k-mesh suits the barrier and the migration volume, in which its error mostly cancels, but is coarse for each state's own relaxation volume and dipole. ", "definitions": "Strain and stress are positive in tension. The conventional cell's a lies along x and its b in the plane of x and y, and tensors are listed as xx, yy, zz, yz, xz and xy. The elastic dipole is minus the formation energy's slope in the strain, with the atoms' chemical potentials fixed. The relaxation volume is that energy's slope in the pressure, where 1 Å³ is 6.24 meV/GPa. It's the crystal's change of volume at a fixed number of sites. An atom's listed neighbours are only its nearest, and may leave out bonds that are over about a tenth longer. So these volumes and the series leave out the new site that a vacancy's atom may take elsewhere, which its formation volume and enthalpy would include. The barrier is the saddle's energy over the lowest form's, which needn't lie beside it, and leaves out the defect's formation. The migration dipole is the saddle's less the mean over the lowest form's orientations, and a positive migration volume means that pressure raises the barrier. Under biaxial strain the crystal is a film on the named plane with a free face, and under uniaxial stress a bar along the named direction with free sides, both by linear elasticity. Slopes are for the printed orientation under each equivalent plane or direction. The series takes at each sign the one that lowers the energy most, as if the defect could turn, and does so for the form and the saddle separately, so it gives the easiest copy of this hop, which needn't be enough for long-range travel. The barrier's slopes hold only while a strain splits the lowest form's orientations by less than kT.", "notes": ["Another form lay within 0.15 eV of the lowest, and could fall below it under strain.", "At a biaxial strain of -2% in PBEsol, the lowest form may have changed its form, as its spin moved.", "At a biaxial strain of -2% in PBEsol, the saddle may have changed its form, as its spin moved.", "At a biaxial strain of +2% in PBEsol, the saddle may have changed its form, as its spin moved."], "host_crystal": {"space_group": "Fm-3m", "a_b_c_Å": {"PBEsol": [3.83, 3.83, 3.83], "r²SCAN": [3.845, 3.845, 3.845], "RPBE": [3.886, 3.886, 3.886]}, "volume_per_atom_Å3": {"PBEsol": 14.05, "r²SCAN": 14.21, "RPBE": 14.67}, "bulk_modulus_GPa": {"PBEsol": 387, "r²SCAN": 378, "RPBE": 332}, "elastic_constants_in_PBEsol_GPa": {"C11": 649, "C12": 257, "C44": 286}}, "lowest_form": {"structure_in_PBEsol": {"point_group_within_0.04_Å": "mm2", "in_words": "One Mn has 11 Ir at 2.64 to 2.75 Å, and lies on a site of Ir, which in the perfect crystal has 12 neighbours at a mean 2.71 Å. A site of Ir, which in the perfect crystal has 12 neighbours at a mean 2.71 Å, is empty, with 1 Mn at 2.65 Å and 11 Ir at 2.66 to 2.67 Å from its middle. The largest moments, in μB, are 2.49 on Mn.", "nearest_atoms_Å": ["Mn -0.94 -0.94 0.00", "Ir 0.92 -0.95 1.88", "Ir -0.95 0.92 1.88", "Ir 0.92 -0.95 -1.88", "Ir -0.95 0.92 -1.88", "Ir -0.95 2.81 0.00", "Ir 2.81 -0.95 0.00", "Ir -2.85 0.92 0.00", "Ir 0.94 2.83 1.89", "Ir 0.92 -2.85 0.00", "Ir 2.83 2.83 0.00", "Ir 2.83 0.94 1.89", "Ir 0.94 2.83 -1.89", "Ir 2.83 0.94 -1.89", "Ir -2.87 -0.98 1.89", "Ir -0.98 -2.87 1.89", "Ir -2.87 -0.98 -1.89", "Ir -0.98 -2.87 -1.89", "Ir -2.88 -2.88 0.00"]}, "change_in_the_cell's_moment_μB": {"PBEsol": 2.0, "r²SCAN": 2.5, "RPBE": 2.3}, "guest's_moment_μB": {"PBEsol": 2.5, "r²SCAN": 3.5, "RPBE": 3.0}, "Bader_charges_and_volumes_in_PBEsol": "Mn +0.82 e and 9.8 Å³", "elastic_dipole_eV": {"PBEsol": [-17.2, -17.2, -17.5, 0.0, 0.0, 0.6], "r²SCAN": [-14.1, -14.1, -13.2, 0.0, 0.0, 0.1], "RPBE": [-13.9, -13.9, -13.6, 0.0, 0.0, 0.3]}, "relaxation_volume_Å3": {"PBEsol": -7.2, "r²SCAN": -5.8, "RPBE": -6.6}}, "saddle": {"structure_in_PBEsol": {"point_group_within_0.04_Å": "m", "in_words": "One Mn has 1 Ir at 2.34 Å and 9 Ir at 2.54 to 2.72 Å, and lies 0.20 Å from a site of Ir, which in the perfect crystal has 12 neighbours at a mean 2.71 Å. One Ir lies between the sites, with 1 Mn at 2.34 Å and 5 Ir at 2.47 to 2.74 Å. A site of Ir, which in the perfect crystal has 12 neighbours at a mean 2.71 Å, is empty, with 10 Ir at 2.58 to 2.82 Å and 1 Mn at 2.88 Å from its middle. A second has the same distances. The largest moments, in μB, are 1.88 on Mn.", "nearest_atoms_Å": ["Mn -0.73 -1.54 -0.73", "Ir 0.16 0.44 0.16", "Ir 1.28 -1.45 1.28", "Ir -0.70 2.60 -0.70", "Ir -2.58 -3.27 -0.67", "Ir -0.67 -3.27 -2.58", "Ir -2.47 0.54 -0.61", "Ir -0.61 0.54 -2.47", "Ir 1.25 2.52 1.25", "Ir 1.23 -3.25 -0.68", "Ir -0.68 -3.25 1.23", "Ir -2.57 -1.37 -2.57", "Ir 1.20 0.56 3.09", "Ir 3.09 0.56 1.20", "Ir -2.56 0.55 3.13", "Ir 3.13 0.55 -2.56", "Ir -2.56 -1.35 1.24", "Ir 1.24 -1.35 -2.56", "Ir -0.68 -1.35 3.15", "Ir 3.15 -1.35 -0.68"]}, "change_in_the_cell's_moment_μB": {"PBEsol": 1.5, "r²SCAN": 2.5, "RPBE": 2.0}, "guest's_moment_μB": {"PBEsol": 1.9, "r²SCAN": 3.2, "RPBE": 2.5}, "Bader_charges_and_volumes_in_PBEsol": "Mn +0.76 e and 9.0 Å³; Ir -0.03 e and 17.2 Å³", "elastic_dipole_eV": {"PBEsol": [-16.8, -3.0, -16.8, -1.3, -2.3, -1.3], "r²SCAN": [-13.3, 1.8, -13.3, -1.2, -3.3, -1.2], "RPBE": [-13.3, -0.1, -13.3, -1.1, -2.5, -1.1]}, "relaxation_volume_Å3": {"PBEsol": -5.0, "r²SCAN": -3.5, "RPBE": -4.3}}, "hop": {"largest_moves_between_its_ends": "Ir by (1.9, 0.0, -1.9) Å", "barrier_eV": {"PBEsol": 2.46, "r²SCAN": 2.54, "RPBE": 2.31}, "migration_dipole_eV": {"PBEsol": [0.5, 14.3, 0.5, -1.3, -2.3, -1.3], "r²SCAN": [0.5, 15.6, 0.5, -1.2, -3.3, -1.2], "RPBE": [0.5, 13.7, 0.5, -1.1, -2.5, -1.1]}, "migration_volume_Å3": {"PBEsol": 2.1, "r²SCAN": 2.3, "RPBE": 2.4}, "slopes_of_the_barrier": {"meV_per_%_of_biaxial_strain": {"(1 1 1)": {"PBEsol": -126, "r²SCAN": -140, "RPBE": -121}, "(1 -1 -1), (1 1 -1)": {"PBEsol": -53, "r²SCAN": -49, "RPBE": -48}, "(1 -1 1)": {"PBEsol": -72, "r²SCAN": -92, "RPBE": -76}}, "meV_per_%_of_strain_under_uniaxial_stress": {"[1 0 0], [0 0 1]": {"PBEsol": 37, "r²SCAN": 40, "RPBE": 34}, "[0 1 0]": {"PBEsol": -140, "r²SCAN": -153, "RPBE": -134}}}, "classical_rates_with_an_assumed_prefactor_of_1e13_per_s": {"at_400_°C": {"log10_of_hops_per_s": {"PBEsol": -5.4, "r²SCAN": -6.0, "RPBE": -4.3}, "factor_at_1_GPa_of_pressure": {"PBEsol": 0.8, "r²SCAN": 0.78, "RPBE": 0.78}, "range_of_the_methods_in_decades": 1.7}}}, "agreement_of_the_methods": "Each of the defect's volumes and slopes has 3 methods. Of the 8 that aren't close to zero, they agree on every sign, and their range is a median 14% of the largest size.", "series_in_PBEsol": {"hydrostatic_pressure": {"volume_change_%": [-1.5, 0.0, 1.5], "pressure_GPa": [6.04, 0.0, -5.57], "lowest_form": {"mean_distance_from_Mn_to_its_11_nearest_Ir_Å": [2.664, 2.681, 2.699], "mean_distance_from_an_empty_site_of_Ir_to_its_neighbours_Å": [2.648, 2.666, 2.684]}, "saddle": {"mean_distance_from_Mn_to_its_6_nearest_Ir_Å": [2.525, 2.539, 2.552], "mean_distance_from_an_empty_site_of_Ir_to_its_neighbours_less_any_that_has_left_its_site_Å": [2.702, 2.718, 2.735]}, "barrier_eV": [2.54, 2.463, 2.387]}, "biaxial_strain_on_(1 1 1)_unless_another_is_named": {"strain_%": [-2.0, -1.0, 0.0, 1.0, 2.0], "stress_GPa": [-19.63, -9.21, 0.0, 8.11, 15.22], "volume_change_per_unit_strain": 1.49, "lowest_form": {"plane": ["(1 1 1)", "(1 1 1)", null, "(1 -1 -1)", "(1 -1 -1)"], "mean_distance_from_Mn_to_its_11_nearest_Ir_Å": [2.646, 2.663, 2.681, 2.697, 2.713], "mean_distance_from_an_empty_site_of_Ir_to_its_neighbours_Å": [2.633, 2.649, 2.666, 2.685, 2.704]}, "saddle": {"plane": ["(1 -1 -1)", "(1 -1 -1)", null, "(1 1 1)", "(1 1 1)"], "mean_distance_from_Mn_to_its_6_nearest_Ir_Å": [2.512, 2.526, 2.539, 2.552, 2.564], "mean_distance_from_an_empty_site_of_Ir_to_its_neighbours_less_any_that_has_left_its_site_Å": [2.684, 2.701, 2.718, 2.733, 2.748]}, "barrier_eV": [2.522, 2.508, 2.463, 2.336, 2.196]}, "uniaxial_stress_along_[1 0 0]_unless_another_is_named": {"strain_%": [-1.0, 0.0, 1.0], "stress_GPa": [-5.1, 0.0, 4.96], "volume_change_per_unit_strain": 0.43, "lowest_form": {"direction": ["[0 0 1]", null, "[1 0 0]"], "mean_distance_from_Mn_to_its_11_nearest_Ir_Å": [2.674, 2.681, 2.685], "mean_distance_from_an_empty_site_of_Ir_to_its_neighbours_Å": [2.66, 2.666, 2.671]}, "saddle": {"direction": ["[1 0 0]", null, "[0 1 0]"], "mean_distance_from_Mn_to_its_6_nearest_Ir_Å": [2.539, 2.539, 2.553], "mean_distance_from_an_empty_site_of_Ir_to_its_neighbours_less_any_that_has_left_its_site_Å": [2.713, 2.718, 2.722]}, "barrier_eV": [2.421, 2.463, 2.32]}}, "run_times": ["PBEsol relaxation and search for lower states of the perfect supercell, in the DFT code (108 atoms): 64 s on 32 vCPUs (AMD EPYC).", "PBEsol relaxation and search for lower states, in the DFT code (107 atoms): 397 s on 32 vCPUs (AMD EPYC).", "PBEsol relaxations and searches for lower states under strain of the perfect supercell, in the DFT code, 6 runs (108 atoms): 132 to 537 s each on 32 vCPUs (AMD EPYC).", "PBEsol relaxations and searches for lower states under strain, in the DFT code, 3 runs (107 atoms): 729 to 1,798 s each on 32 vCPUs (AMD EPYC).", "PBEsol saddle search, in the DFT code (107 atoms): 696 s on 32 vCPUs (AMD EPYC).", "PBEsol saddle search and search for lower states, in the DFT code (107 atoms): 1,230 s on 32 vCPUs (Intel Xeon).", "PBEsol saddle searches and searches for lower states under strain, in the DFT code, 3 runs (107 atoms): 2,471 to 4,273 s each on 32 vCPUs (Intel Xeon).", "r²SCAN relaxation and search for lower states of the perfect supercell, in the DFT code (108 atoms): 136 s on 32 vCPUs (AMD EPYC).", "r²SCAN relaxation and search for lower states, in the DFT code (107 atoms): 650 s on 32 vCPUs (Intel Xeon).", "r²SCAN saddle search and search for lower states, in the DFT code (107 atoms): 1,932 s on 32 vCPUs (AMD EPYC).", "RPBE relaxation and search for lower states of the perfect supercell, in the DFT code (108 atoms): 66 s on 32 vCPUs (AMD EPYC).", "RPBE relaxation and search for lower states, in the DFT code (107 atoms): 415 s on 32 vCPUs (Intel Xeon).", "RPBE saddle search and search for lower states, in the DFT code (107 atoms): 642 s on 32 vCPUs (Intel Xeon)."]}